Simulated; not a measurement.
{"formula": "Be5Te3Se2", "space_group": "I-4m2", "property": "effective masses", "method": {"name": "r²SCAN without spin–orbit coupling or phonons, as the bare bands' conductivity masses, averaged over each edge's carriers at 300 K", "program": "The DFT code and BoltzTraP2 26.3.1", "known_error": "In our tests against HSE06 with spin–orbit coupling, r²SCAN's mean masses were 8% off for the electrons of 12 semiconductors and 13% off for the holes of nine, which were mostly too light."}, "notes": ["A carrier's mass is the harmonic mean over directions.", "The distance to the next band is the least at one k-point, among the states within 0.1 eV of the edge.", "Spin–orbit coupling on its heavy atoms can change the masses markedly.", "Spin–orbit coupling splits a degenerate valence top, and can make the holes' density-of-states mass lighter.", "Coordinates of k are in the reciprocal axes of the conventional cell.", "The remaining notes are on the crystal's structure and ground state.", "The gap in r²SCAN is typically 20 to 30% too narrow, by our tests.", "With spin–orbit coupling a gap in r²SCAN is usually too narrow, so it needn't be nearer the real one than the gap without."], "structure": {"cell": {"a": 3.871, "c": 27.198}, "sites": [["Be", "2a", 0, 0, 0], ["Be", "4e", 0, 0, 0.1968], ["Be", "4e", 0, 0, 0.4098], ["Te", "2c", 0, 0.5, 0.25], ["Te", "4f", 0, 0.5, 0.6437], ["Se", "4f", 0, 0.5, 0.0451]], "relaxed_in": "r²SCAN", "starting_structure": "a calculated one, made by putting other elements into a structure from the Materials Project or the Crystallography Open Database and relaxing it with the learned potential PET-OMat"}, "values": {"electron_mass_mₑ": 0.44, "electron_masses_by_direction_mₑ": {"in the ab plane": 0.3, "along c": 3.9}, "electron_density_of_states_mass_mₑ": 0.64, "effective_density_of_conduction_states_at_300_K_per_cm3": 1.3e+19, "conduction_bottom_at": "zone-boundary point k = (0, 0, 1)", "distance_to_the_next_conduction_band_eV": 0.39, "hole_mass_mₑ": 0.44, "hole_masses_by_direction_mₑ": {"in the ab plane": 0.36, "along c": 0.74}, "hole_density_of_states_mass_mₑ": 1.2, "effective_density_of_valence_states_at_300_K_per_cm3": 3.4e+19, "valence_top_at": "Γ", "distance_to_the_next_valence_band_eV": 0.0}, "ground_state": {"method": "r²SCAN", "program": "dft", "energy_above_hull_meV_per_atom": 34, "magnetic_order": "none"}, "notes_on_the_results": {"notes": ["Two bands meet at the valence top."]}, "run_times": {"this_property": ["r²SCAN single point with band energies (10 atoms, 49 k-points, bands at 35 k-points): 17 s on 4 vCPUs (Intel Xeon).", "r²SCAN single point with band energies, 5 runs (10 atoms, 49 k-points): from 13 s (bands at 129 k-points) to 26 s (bands at 320 k-points) on 16 vCPUs (AMD EPYC), summing to 97 s.", "BoltzTraP2, band interpolation and Boltzmann transport (10 atoms, 5 bands, 624 irreducible k-points): 16 s on 4 vCPUs (AMD EPYC).", "Together these used 28 vCPU-minutes."]}}